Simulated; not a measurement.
{"formula": "Ca3(BO3)2", "space_group": "P-1", "property": "Bader charges", "method": {"name": "r²SCAN, with Bader's analysis of the density", "program": "our DFT code", "known_error": "In our tests on over 100 crystals, our DFT code's and VASP's mean charges of an element differed by 0.01 e in the median, and by about 0.3 e at most, in perchlorates, where our DFT code's match a calculation with all the electrons."}, "notes": ["A Bader charge is not an oxidation state: in a salt it's usually smaller, and in an alloy it also counts how the atoms share the space.", "Our own script averages the atoms' charges, and gives any maximum of the density on a bond between two like atoms of a non-metal or metalloid to those atoms.", "The remaining notes are on the crystal's structure and ground state.", "The gap in r²SCAN is typically 20 to 30% too narrow, by our tests."], "values": {"mean_charges_e": {"Ca": 1.61, "B": 2.4, "O": -1.6}, "mean_basin_volumes_Å3": {"Ca": 11.7, "B": 1.5, "O": 14.9}}, "structure": {"cell": {"a": 4.981, "b": 5.34, "c": 6.057, "alpha": 112.2, "beta": 93.64, "gamma": 116.71}, "sites": [["Ca", "1a", 0, 0, 0], ["Ca", "2i", 0.2618, 0.4307, 0.6716], ["B", "2i", 0.3293, 0.7713, 0.2524], ["O", "2i", 0.2061, 0.9653, 0.3248], ["O", "2i", 0.2073, 0.5139, 0.3063], ["O", "2i", 0.4598, 0.1948, 0.8827]], "relaxed_in": "r²SCAN", "starting_structure": "a calculated one from the Alexandria database"}, "ground_state": {"method": "r²SCAN", "program": "our DFT code", "energy_above_hull_meV_per_atom": 59, "magnetic_order": "none"}, "notes_on_the_results": {"notes": ["The remaining notes are on the crystal's structure and ground state.", "The crystal lies 59 meV per atom above another structure of this formula, a measured one (COD 9007607) in space group R-3c."]}, "run_times": {"this_property": ["Our DFT code, r²SCAN single point with Bader charges (11 atoms, 336 k-points): 8 s on 16 vCPUs (AMD EPYC)."]}}